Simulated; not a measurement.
{"formula": "ScAl7N8", "space_group": "Cm", "property": "point defect", "of": {"defect": "Al on N's site", "site": ["N", "4b", 0.0329, 0.2643, 0.1804]}, "method": {"name": "r²SCAN supercell at one k-point, searched from several starting structures in PBEsol, corrected for its size, and set against HSE06's band edges, with the energies of the states that are stable or nearly so from a larger supercell of 128 atoms", "program": "VASP 6.6.1, with our DFT code for the band edges and the permittivity, and pydefect 0.10.1 for the correction", "known_error": "This sort of defect wasn't checked systematically, but donors' levels deeper than 0.1 eV were 0.4 eV from measured ones on average, and anion vacancies' 0.6 eV; formation energies were 0.5 eV off for Schottky and Frenkel pairs, nearly all in halides, and a like calculation of neutral oxygen vacancies was 0.8 eV off; those tests had no larger supercell."}, "notes": ["The remaining notes are on the crystal's structure and ground state.", "The gap in r²SCAN is typically 20 to 30% too narrow, by our tests."], "caution": "Some of these results are doubtful; see the notes after them.", "structure": {"cell": {"a": 10.037, "b": 6.321, "c": 7.426, "beta": 132.42}, "sites": [["Sc", "2a", 0, 0, 0], ["Al", "2a", 0.0914, 0, 0.6677], ["Al", "2a", 0.5068, 0, 0.0055], ["Al", "2a", 0.5827, 0, 0.6645], ["Al", "4b", 0.2544, 0.253, 0.5017], ["Al", "4b", 0.3413, 0.2476, 0.1728], ["N", "2a", 0.2063, 0, 1.0004], ["N", "2a", 0.2828, 0, 0.6683], ["N", "2a", 0.7004, 0, 0.0034], ["N", "2a", 0.762, 0, 0.6476], ["N", "4b", 0.0329, 0.2643, 0.1804], ["N", "4b", 0.4455, 0.2523, 0.5033]], "relaxed_in": "r²SCAN", "starting_structure": "an ordered model of a disordered alloy, made by putting other elements into a structure from the Materials Project or the Crystallography Open Database and relaxing it with the learned potential PET-OMat"}, "values": {"host_band_gap_eV": 5.35, "stable_charges": [4, 3, 2, 1, 0, -1], "further_charges_may_be_stable": true, "transition_levels": [{"charges": "+4/+3", "above_valence_band_eV": 2.18, "below_conduction_band_eV": 3.17}, {"charges": "+3/+2", "above_valence_band_eV": 2.75, "below_conduction_band_eV": 2.6}, {"charges": "+2/+1", "above_valence_band_eV": 3.1, "below_conduction_band_eV": 2.25}, {"charges": "+1/0", "above_valence_band_eV": 3.53, "below_conduction_band_eV": 1.81}, {"charges": "0/-1", "above_valence_band_eV": 5.14, "below_conduction_band_eV": 0.21}], "formation_energy_with_fermi_level_at_valence_band_top_eV": {"+4": -4.98, "+3": -2.8, "+2": -0.05, "+1": 3.05, "0": 6.58, "-1": 11.72, "-2": 17.74}, "formation_energy_with_fermi_level_in_mid_gap_eV": 5.22, "growth_for_these_energies": {"favours_the_defect": "most", "chemical_potentials_from_elements_at_0_K_eV": {"Al": -0.21, "N": -3.06}, "in_equilibrium_with": ["the phases into which the crystal would decompose, in its place", "solid AlN from the Materials Project", "solid ScAl₃ from the Materials Project"]}, "opposite_growth": {"chemical_potentials_from_elements_at_0_K_eV": {"Al": -2.23, "N": -1.03}, "in_equilibrium_with": ["the phases into which the crystal would decompose, in its place", "N₂ gas at 1000 K and 1 bar", "solid ScN from the Materials Project"], "adds_to_formation_energy_eV": 4.05}, "unpaired_electrons": {"+4": 0, "+3": 1, "+2": 0, "+1": 1, "0": 0, "-1": 1}, "capture_of_a_carrier": {"charge_before": 2, "captures": "hole", "zero_phonon_line_eV": 2.75, "relaxation_energy_eV": 0.76, "mean_phonon_energy_meV": 69, "huang_rhys_factor": 10.9, "classical_barrier_to_nonradiative_capture_eV": 1.31, "emission_peak_if_radiative_eV": 1.99, "emission_width_at_300_K_eV": 0.58}}, "ground_state": {"method": "r²SCAN", "program": "our DFT code", "energy_above_hull_meV_per_atom": 84, "magnetic_order": "none"}, "notes_on_the_results": {"notes": ["Charges from +4 to −2 were calculated, in a supercell of 64 atoms whose images lie 9.8 Å apart. There, at one mean-value k-point, away from Γ, VASP relaxed 154 defect structures with PBEsol, and then, with r²SCAN, the best at each charge that the defect held. A relaxation stops, often at its first step in the second functional, once it is predicted to gain under 4 meV more in the first or 8 meV in the second, and that gain is counted. One that runs out of steps may have up to 50 meV left. The size correction (after Kumagai and Oba) uses a static permittivity of 8.4 to 10.0 by axis. Each of three sites of N had its own search through the charges. The numbers here are for the site N5, on which the defect costs least in r²SCAN, to within 0.05 eV, at a charge of 0. Of the six sites that N has, only three were calculated.", "Aligned by the mean electrostatic potential, HSE06's valence-band top lies 0.64 eV below r²SCAN's, and its conduction-band bottom 0.03 eV above r²SCAN's, whose gap is 4.67 eV with the supercell's settings. Unless it is said below, a deep level stays put while those edges move, so its depth changes by that edge's shift.", "With r²SCAN, VASP also relaxed the states that are stable or nearly so in a larger supercell, of 128 atoms whose images lie 11.9 Å apart, and corrected them likewise. That changed their energies by +0.25 eV at +4, +0.28 eV at +3, +0.23 eV at +2, +0.19 eV at +1, +0.28 eV at 0, +0.39 eV at −1 and +0.48 eV at −2. The results include those changes, while the structures, the relaxation that follows a capture and any other state's energy are the first cell's. Counting from the valence-band top, the first cell alone gave (+4/+3) at 2.15 eV; (+3/+2) at 2.79 eV; (+2/+1) at 3.15 eV; (+1/0) at 3.45 eV; (0/−1) at 5.03 eV. A still larger cell might move (0/−1) and the formation energy by up to as much again, either way.", "At a charge of −1, with one unpaired electron, it has 2 N at 1.98 to 2.01 Å and 3 Al at 2.27 to 2.30 Å, where N had 3 Al at 1.88 Å and 1 Sc at 2.02 Å, and lies 1.1 Å off the site. At a charge of 0, it has 2 N at 1.98 to 2.01 Å and 3 Al at 2.25 to 2.37 Å, where N had 3 Al at 1.88 Å and 1 Sc at 2.02 Å, and lies 1.0 Å off the site. At a charge of +1, with one unpaired electron and 53% of the atoms' spin on one Sc, one Al and one N, it has 2 N at 1.95 to 2.04 Å and 2 Al at 2.28 to 2.32 Å, where N had 3 Al at 1.88 Å and 1 Sc at 2.02 Å, and lies 1.1 Å off the site. At a charge of +2, it has 3 N at 1.95 to 2.12 Å and 2 Al at 2.33 to 2.38 Å, where N had 3 Al at 1.88 Å and 1 Sc at 2.02 Å, and lies 1.2 Å off the site, and one Al atom has moved 0.9 Å away from the defect's site. At a charge of +3, with one unpaired electron and 48% of the atoms' spin on one Sc and one Al, it has 3 N at 1.95 to 2.10 Å, where N had 3 Al at 1.88 Å and 1 Sc at 2.02 Å, and lies 1.3 Å off the site, and one Al atom has moved 0.9 Å away from the defect's site.", "At a charge of −2 it or the atoms near it can rearrange, but the best such structure that was found misses being stable by 0.67 eV where it comes nearest: it has 3 Al at 2.25 to 2.31 Å and 1 Sc at 2.34 Å, where N had 3 Al at 1.88 Å and 1 Sc at 2.02 Å, and lies 0.3 Å off the site.", "These energies put the crystal 84 meV per atom above its competing phases of other formulas, so it is taken as level with them, which narrows the chemical potentials' range or fixes them.", "At a charge of +2 the defect can capture a hole from the valence-band top, which frees 2.75 eV. The atoms then move, by 1.5 amu^½ Å in mass-weighted distance, and give 0.76 eV to phonons, so the emission peaks at 1.99 eV. Of that relaxation, 0.28 eV is the correction for the cell's size, mostly for the ions' polarisation beyond it. The motion and its forces are only those within the cell. By the forces that set off that motion, the phonons' mean energy is 69 meV, and so the Huang–Rhys factor is 11. That makes the band 0.54 eV wide at half its height in the cold, and 0.58 eV at 300 K. The two states' parabolas cross 1.3 eV up, which is the classical barrier to capture without light. Any error in HSE06's gap passes into these energies. Stiff modes rule the phonons' mean energy, so the Huang–Rhys factor is a lower bound. The hole is taken from its band's edge, though by this method it first traps itself in this crystal, by 0.41 eV, which would lower the zero-phonon line by as much. In our tests in GaN, this method's emission peaks were 0.15 to 0.9 eV too low.", "The levels on the other sites are only for information, and are from r²SCAN's energies in the first supercell, counted from HSE06's valence-band top. On N3 it costs 0.06 eV more in mid-gap, and has (+4/0) at 3.15 eV; (0/−1) at 3.71 eV; (−1/−2) at 4.10 eV. On N4 it costs 0.54 eV more in mid-gap, and has (+4/+3) at 2.36 eV; (+3/+2) at 2.68 eV; (+2/+1) at 3.05 eV; (+1/0) at 3.54 eV; (0/−1) at 5.08 eV.", "A separate search, for the crystal's doping limits, found this defect lower in the first supercell, with a formation energy at the valence-band top of 10.64 eV at a charge of −1, 14.72 eV at −2, 20.77 eV at −3 and 27.20 eV at −4, though perhaps on another site. So a stable charge or a level may be missing or wrong here.", "N₂ is taken as no richer than at 1000 K and 1 bar, and all else is at 0 K. With the Fermi level less than 1.25 eV above the valence-band top its energy is below zero, so it would form until it had pushed the Fermi level back. No growth is in equilibrium with so unstable a crystal. Its own atoms' chemical potentials are on average 0.08 eV higher than those that are used, and one element's may be several times that, which would shift the formation energies, but not the levels.", "The size correction reaches 3.9 eV in the first supercell, so the energy at a charge of +4 and +3 is less sure. Its structure at a charge of +4 isn't described here, and may differ by bonds that are broken or made. No charge more positive than +4 was calculated, though it may reach one, so a level may be missing, and the formation energy too high. Only the nearest neighbours are listed, so longer bonds may be left out. An element's sites are numbered in the order in which the structure lists them. HSE06 often makes so wide a gap too narrow, by a few tenths of an eV or, in the widest, by over 2 eV, so levels may lie further from one edge or both than is given, and one just inside the true gap may be missed. The edges' error also passes into the formation energies of charged states, and of those with a shallow or localised carrier."]}, "run_times": {"this_property": ["Our DFT code, r²SCAN single point (16 atoms, 63 k-points): 8 s on 4 vCPUs (AMD EPYC).", "Our DFT code, HSE06 single point with band energies (16 atoms, 32 k-points, bands at 3 k-points): 47 s on 16 vCPUs (AMD EPYC).", "Our DFT code, r²SCAN single point with band energies (16 atoms, 108 k-points, bands at 4 k-points): 12 s on 4 vCPUs (AMD EPYC).", "Our DFT code, r²SCAN DFPT Γ-point phonons, permittivity and Born charges with their ground state (16 atoms, 63 k-points, 63-point k-mesh for the density and further k-points of its own for the field's response): 95 s on 16 vCPUs (Intel Xeon).", "pydefect, finite-size charge corrections, 138 runs: 1 to 4 s each on 4 vCPUs, summing to 4.8 min.", "Its runs, timed or not, include those on the perfect crystal, and any on an element, but not those behind its hull of competing phases."]}}